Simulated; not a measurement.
{"formula": "FeNi3", "space_group": "R-3m", "property": "optical response and colour of a metal", "method": {"name": "r²SCAN", "program": "dft", "known_error": "In our tests on 21 metals, its reflectance near 633 nm missed the measured one by 4 percentage points in the median, but by 19 to 28 in copper, TiN and AuAl₂, and in an earlier test by 38 in VN."}, "notes": ["The spectrum is that of independent particles, without local fields or spin–orbit coupling. The free electrons' damping isn't calculated, but taken as 0.1 eV. The transitions between bands are smeared by 0.1 eV, and their lifetimes, which would smooth peaks and dips, are left out.", "A reflectance is a flat surface's at normal incidence, and the colour is that of its mirror reflection in daylight. They and ε are means over polarisations. The film is free-standing and has that mean ε, and the sunlight is AM1.5G. The sphere is far smaller than the wavelength, and a value for a range is a mean over photon energy.", "These are the figures of the magnetic order that is given, and can change much with that order. The plasma energy and colour can be far off if the moments are false.", "The lowest plasmon is taken as the first energy at which ε₁ rises through zero with an ε₂ under 2, or under 5 if that zero is sharp. The strongest peak of energy loss can lie far higher. Over 8 eV ε₁ often grazes zero, so the plasmon can be many eV wide, and another zero could have counted. Its energy hasn't been tested against measurement.", "The remaining notes are on the crystal's structure and ground state.", "r²SCAN puts the magnetic metals Cr, Fe and Co too low in energy beside many of their compounds, so one that has been made can seem unstable, most of all where that element is among its competing phases.", "r²SCAN can give a metal moments that are too large, or that the real one lacks, and can choose the wrong order."], "structure": {"cell": {"a": 2.481, "c": 24.416}, "sites": [["Fe", "3a", 0, 0, 0], ["Ni", "3b", 0, 0, 0.5], ["Ni", "6c", 0, 0, 0.2495]], "relaxed_in": "r²SCAN", "starting_structure": "a calculated one from the Materials Project"}, "values": {"unscreened_plasma_energy_of_free_electrons_eV": 6.85, "least_unscreened_plasma_energy_over_polarisations_eV": 5.94, "polarisation_of_plasmon_and_onset": "across c", "lowest_plasmon_eV": 11.58, "interband_onset_eV": null, "reflectance_percent": {"450 nm": 64, "550 nm": 66, "633 nm": 65, "650 nm": 66}, "permittivity_at_633_nm": {"ε1": -9.5, "ε2": 23}, "interband_ε2": {"0.5 eV": 67, "0.75 eV": 39, "1 eV": 25, "1.25 eV": 24, "1.5 eV": 25, "2 eV": 22, "3 eV": 13, "5 eV": 5.1}, "plasmonic_quality_−ε1/ε2_at_633_nm": 0.41, "colour_CIELAB": {"L*": 85, "a*": -2, "b*": 2, "C*": 2}, "sunlight_absorbed_by_an_opaque_piece_percent": 30, "daylight_through_a_10_nm_film_percent": 18, "width_of_hyperbolic_range_eV": 0.0, "absorption_of_a_small_sphere_in_water_um2_per_um3": {"400 to 700 nm": 14, "700 to 1350 nm": 4.1}, "mean_interband_ε2_from_800_to_2500_nm": 33}, "ground_state": {"method": "r²SCAN", "program": "dft", "energy_above_hull_meV_per_atom": 122, "magnetic_order": "ferromagnetic"}, "notes_on_the_results": {"notes": ["The free electrons' plasma energy is 6.85 eV (7.3 across c and 5.9 along c). The plasmon is given for light polarised across c, where the crystal conducts best. That polarisation's ε₁ first rises through zero at 10.37 eV, but with an ε₂ of 2.1 that is too damped to count as a plasmon. With such a loss a zero counts only if its width is under a fifth of its energy, and this one's width is 3.99 eV. The lowest zero that is sharp, or has little loss, is the plasmon at 11.58 eV.", "For light polarised across c, the ε₂ of the transitions between bands is already over 1 at 0.3 eV, the lowest energy that is looked at, so no onset is given. A clear window, in which it stays under 1 just above the plasmon, is looked for only where the plasmon lies under 5 eV.", "At 633 nm, by axis, ε is −14 + 22i across c and −1.5 + 26i along c. Depending on the polarisation, it reflects 69% across c and 59% along c, a contrast of 10 points.", "The absorption of a small sphere of it in water has no strong, clear peak between 0.5 and 5 eV, but rises to 94 μm² per μm³ by 5 eV. The sphere's plasmon needs ε₁ near −3.5 and a small ε₂.", "From 1.54 eV to 1.74 eV, ε₁ is negative for one polarisation and positive for another. But to count as hyperbolic it has to be larger in size than ε₂ in both, and no such range is 0.05 eV wide. Within that stretch it comes nearest at 1.64 eV, where ε is −15 + 25i across c and 1.0 + 28i along c.", "The remaining notes are on the crystal's structure and ground state.", "The crystal lies 122 meV per atom above another structure of this formula, a measured one (COD 9013941) in space group Pm-3m."]}, "run_times": {"this_property": ["r²SCAN single point with independent-particle optics (4 atoms, 5,488 k-points, 76 bands, k·p interpolation between the k-points, spin-polarised): 1.8 min on 16 vCPUs (AMD EPYC)."]}}